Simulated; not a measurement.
{"formula": "CaPdIO6", "space_group": "P-31c", "property": "relaxed structure and formation energy", "method": {"name": "r²SCAN", "program": "dft", "known_error": "On oxides and halides in our tests, it missed measured formation enthalpies by 0.07 eV per atom and volumes by 1% on average. Its competing phases and elements may have used any of our builds. Put on one zero, their energies agreed within 0.13 meV per atom in nine of ten, but about one magnetic run in fifty ended in another state."}, "notes": ["A learned potential took the relaxation's first steps, and DFT finished it. No distortion of lower symmetry was looked for, except any that an order of spins or orbitals brings, so the crystal may be unstable against one.", "The values with spin–orbit coupling rest on a further run, with no atom moved and the spins started along c. All the others leave it out.", "The hull is built from a list of measured and predicted phases of these elements, in the same method. Most of those were relaxed by a learned potential and then loosely by DFT, which in a few left the potential's cell as it was.", "In our tests the cohesive energies of 22 transition metals missed by 0.4 eV per atom on average, and a compound carries its elements' errors in proportion.", "Our list of phases has no other structure of this formula, so none was compared.", "Its gap is called direct or indirect in the zone of the magnetic cell, which is twice as large as the crystal's primitive cell and folds its bands.", "r²SCAN can choose the wrong magnetic order, or give one to a crystal that really has none."], "caution": "Some of these results are doubtful; see the notes after them.", "structure": {"cell": {"a": 5.259, "c": 9.911}, "sites": [["Ca", "2b", 0, 0, 0], ["Pd", "2c", "1/3", "2/3", 0.25], ["I", "2d", "2/3", "1/3", 0.25], ["O", "12i", 0.0293, 0.3788, 0.6418]], "relaxed_in": "r²SCAN", "before_relaxation": {"source": "a calculated one from the Alexandria database", "space_group": "P-31c", "cell": {"a": 5.326, "c": 10.042}, "sites": [["Ca", "2b", 0, 0, 0], ["Pd", "2c", "1/3", "2/3", 0.25], ["I", "2d", "2/3", "1/3", 0.25], ["O", "12i", 0.0279, 0.3798, 0.6415]]}}, "values": {"formation_energy_eV_per_atom": -1.1, "energy_above_hull_meV_per_atom": 29, "cohesive_energy_eV_per_atom": 3.82, "band_gap_eV": 0.82, "gap_is_direct": true, "least_direct_gap_eV": 0.82, "density_g_per_cm3": 5.17, "volume_Å3_per_atom": 13.19, "magnetic_order": "antiferromagnetic", "kind_of_order_is_decided_in_this_method": true, "net_moment_μB_per_formula_unit": 0.0, "formation_energy_with_spin_orbit_eV_per_atom": -1.092, "band_gap_with_spin_orbit_eV": 0.81, "dimensions_of_bonding": 3, "is_polar": false, "nearest_neighbours_Å": {"I–O": 1.89, "Pd–O": 2.09, "Ca–O": 2.38}, "neighbours": {"Ca": "6 O at 2.38 Å [CaO₆ octahedron]", "Pd": "6 O at 2.09 Å [PdO₆ octahedron, angles 76 to 96°]", "I": "6 O at 1.89 Å [IO₆ octahedron, angles 86 to 92°]", "O": "1 I at 1.89 Å, 1 Pd at 2.09 Å (I–O–Pd 99°) and 1 Ca at 2.38 Å"}, "shortest_distances_of_other_pairs_Å": {"Ca–Pd": 3.92}, "lowest_mixture_of_other_formulas": [{"formula": "Ca(IO3)2", "space_group": "P2_1/c", "share_of_atoms": 0.458, "formation_energy_eV_per_atom": -1.118, "structure_is_from": "the Materials Project"}, {"formula": "CaPd3O6", "space_group": "Cmmm", "share_of_atoms": 0.37, "formation_energy_eV_per_atom": -1.16, "structure_is_from": "OQMD"}, {"formula": "Ca5I2O12", "space_group": "P2_1/c", "share_of_atoms": 0.088, "formation_energy_eV_per_atom": -2.1, "structure_is_by_analogy": true}, {"formula": "O2", "space_group": "C2/m", "share_of_atoms": 0.083, "formation_energy_eV_per_atom": -0.028, "structure_is_from": "the Materials Project"}], "energy_above_that_mixture_meV_per_atom": 29}, "notes_on_the_results": {"notes": ["Through its 6 O, Ca shares corners with 6 Pd and 6 I. Through its 6 O, Pd shares edges with 3 I, and corners with 6 Ca. Through its 6 O, I shares edges with 3 Pd, and corners with 6 Ca.", "The formation energy is relative to fcc Ca, fcc Pd (ferromagnetic in r²SCAN, unlike the real metal; the moments lower that metal by about 10 meV per Pd atom), solid I₂ and O₂ molecules.", "A distortion to a lower symmetry strains the crystal by up to 1.7% and shifts atoms by up to 0.07 Å, which is averaged out in the structure that is given. Before that averaging, Pd has 6 O (2 at 1.99, 2 at 2.12 and 2 at 2.17 Å).", "Without a U, the gap in r²SCAN of a compound with moments on an open d shell can be several times too narrow."]}, "run_times": {"relaxation_and_ground_state": ["The learned potential PET-MAD, first guess at the structure, which DFT may not use (18 atoms): 10 s on 4 vCPUs (AMD EPYC).", "r²SCAN single point, 9 runs (18 atoms): from 7 s (75 k-points, light settings) to 45 s (48 k-points, spin-polarised, light settings) on 4 vCPUs (Intel Xeon), summing to 2.9 min.", "r²SCAN single point, 15 runs (spin-polarised): from 4 s (18 atoms, 75 k-points, light settings) to 49 s (36 atoms, 90 k-points) on 16 vCPUs, summing to 4.6 min.", "r²SCAN relaxation, 2 runs (18 atoms, spin-polarised): 36 s (196 k-points, 7 steps) and 72 s (160 k-points, 11 steps) on 16 vCPUs (Intel Xeon).", "r²SCAN single point with band energies, 3 runs (36 atoms, spin-polarised): from 30 s (90 k-points, bands at 47 k-points) to 3.5 min (90 k-points, bands at 121 k-points) on 16 vCPUs, summing to 4.5 min.", "r²SCAN+SOC single point with band energies (36 atoms, 24 k-points, bands at 14 k-points): 87 s on 16 vCPUs (Intel Xeon).", "Together these used 3.5 vCPU-hours."]}}